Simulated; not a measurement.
{"formula": "V2O3", "space_group": "P-1", "property": "effective masses", "method": {"name": "r²SCAN+U without spin–orbit coupling or phonons, as the bare bands' conductivity masses, averaged over each edge's carriers at 300 K", "program": "The DFT code and BoltzTraP2 26.3.1"}, "notes": ["A carrier's mass is the harmonic mean over directions.", "The distance to the next band is the least at one k-point, among the states within 0.1 eV of the edge.", "The moments are held in their order, which a real crystal may have lost at 300 K. Another order, even of nearly the same energy, can halve or double a heavy mass.", "Values are capped at 50 mₑ. A heavier mass is only rough, and the interpolation's noise can make it far too light.", "These masses can depend strongly on the U, and with the same U two codes differed by a quarter in one of our tests. Real carriers in such a crystal may hop as small polarons, which are left out.", "The remaining notes are on the crystal's structure and ground state.", "In our tests on oxides, the gap in r²SCAN with a U missed measured ones by 0.5 eV on average, and was about as often too wide as too narrow.", "r²SCAN+U can choose the wrong magnetic order, or give one to a crystal that really has none.", "With a U, an order of the d orbitals can distort a crystal far more than it really does."], "caution": "Some of these results are doubtful; see the notes after them.", "structure": {"cell": {"a": 2.959, "b": 5.776, "c": 6.533, "alpha": 105.51, "beta": 91.7, "gamma": 103.98}, "sites": [["V", "2i", 0.1267, 0.28, 0.3242], ["V", "2i", 0.3516, 0.6992, 0.1725], ["O", "2i", 0.1562, 0.3152, 0.0345], ["O", "2i", 0.221, 0.4163, 0.641], ["O", "2i", 0.4702, 0.951, 0.7099]], "relaxed_in": "r²SCAN+U (U = 1 eV on V)", "starting_structure": "a calculated one from the Open Quantum Materials Database"}, "values": {"electron_mass_mₑ": 13, "electron_masses_by_direction_mₑ": {"at 23° from [110]": 5.9, "at 4° from [101]": 18, "at 21° from [1−1−1]": "over 50"}, "electron_density_of_states_mass_mₑ": 17, "effective_density_of_conduction_states_at_300_K_per_cm3": 1.8e+21, "distance_to_the_next_conduction_band_of_its_spin_eV": 0.07, "hole_mass_mₑ": 5.9, "hole_masses_by_direction_mₑ": {"at 12° from c": 3.7, "at 27° from [1−1−1]": 6.4, "at 25° from [110]": 12}, "hole_density_of_states_mass_mₑ": 8.1, "effective_density_of_valence_states_at_300_K_per_cm3": 5.8e+20, "distance_to_the_next_valence_band_of_its_spin_eV": 0.01}, "ground_state": {"method": "r²SCAN+U", "program": "dft", "energy_above_hull_meV_per_atom": 29, "magnetic_order": "antiferromagnetic"}, "notes_on_the_results": {"notes": ["Electrons: 5.92 mₑ at 23° from [110], 18.5 at 4° from [101] and 65 at 21° from [1−1−1], with a harmonic mean of 12.6. Their density-of-states mass, with all bands and valleys, is 17.1 mₑ. At the edge's own wavevector, the next band of its spin lies 0.16 eV higher. Among the states within 0.1 eV of the edge, that vertical distance falls to about 0.07 eV.", "The gap of these bands, 1.19 eV, is well under HSE06's, 2.62, but HSE06 can overstate the gaps of such compounds, so either may be the nearer.", "The magnetic cell is twice as large as the crystal's primitive cell. That folds the bands, so the next band can be the same one, brought from another wavevector.", "The remaining notes are on the crystal's structure and ground state.", "The crystal's relaxation began in space group C2/m with 10 atoms in the primitive cell, and didn't keep that symmetry.", "The crystal lies 29 meV per atom above another structure of this formula, a measured one (COD 1532125) in space group C2/c.", "Against the structure on which the magnetic orders were first compared, the lowest one's relaxation strains the crystal by up to 2.9% and shifts atoms by up to 0.06 Å."], "on_the_method": {"known_error": "We have no test on magnets or on bands as narrow as its electrons' and holes', whose masses depend strongly on the functional and the U, and whose real carriers often hop as small polarons."}}, "run_times": {"this_property": ["r²SCAN+U single point with band energies, 6 runs (20 atoms, 200 k-points, spin-polarised): from 21 s (bands at 2 k-points) to 89 s (bands at 301 k-points) on 16 vCPUs (AMD EPYC), summing to 4.8 min.", "BoltzTraP2, band interpolation and Boltzmann transport (20 atoms, 18 bands, 507 irreducible k-points): 18 s on 4 vCPUs (AMD EPYC).", "Together these used 79 vCPU-minutes."]}}